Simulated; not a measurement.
{"formula": "LiBaClF2", "space_group": "Cmcm", "property": "refractive index and optical absorption", "method": {"name": "r²SCAN by independent particles, moved to HSE06's gap, without excitons, local fields, phonons or spin–orbit coupling", "program": "dft", "known_error": "In our tests on 54 crystals with direct gaps over 1.2 eV, it missed the refractive index measured below the gap by 3% on average, while Abbe numbers were about a quarter too high, and absorption near the edge was often only half the measured."}, "notes": ["The onsets rest on HSE06's gap, which is too narrow in such halides, and leave out excitons, which lower a real edge and so take back part of that error. In our tests on five, that gap lay from 1.5 eV under the measured edge of absorption to 0.3 above it.", "The remaining notes are on the crystal's structure and ground state.", "The gap of a halide in r²SCAN is typically 25 to 35% too narrow, by our tests."], "values": {"refractive_index_at_long_wavelengths": 1.62, "electronic_permittivity": 2.62, "refractive_index_at_589_nm": 1.63, "refractive_index_at_589_nm_by_polarisation": {"along a": 1.64, "along b": 1.64, "along c": 1.62}, "birefringence_at_long_wavelengths": 0.027, "birefringence_at_589_nm": 0.029, "abbe_number": 61, "onset_of_direct_absorption_at_1_per_μm_eV": 7.8, "onset_above_band_gap_eV": 0.07, "onset_of_direct_absorption_at_10_per_μm_eV": 8.24, "direct_absorption_at_589_nm_per_μm": 0, "efficiency_of_an_ideal_solar_cell_0.5_μm_thick_by_direct_absorption_percent": 0.0}, "structure": {"cell": {"a": 4.122, "b": 11.507, "c": 7.577}, "sites": [["Li", "4a", 0, 0, 0], ["Ba", "4c", 0, 0.2744, 0.25], ["Cl", "4c", 0, 0.5503, 0.25], ["F", "8f", 0, 0.1554, 0.5535]], "relaxed_in": "r²SCAN", "starting_structure": "a calculated one from the Alexandria database"}, "ground_state": {"method": "r²SCAN", "program": "dft", "energy_above_hull_meV_per_atom": 62, "magnetic_order": "none"}, "notes_on_the_results": {"notes": ["Every transition is moved up by 0.70 eV, which makes the least direct gap 7.73 eV, as in HSE06. That is also its band gap.", "The transition across r²SCAN's least direct gap, at Γ, is allowed: its Kane energy 2|p|²/m is 2.57 eV, as a mean over polarisations (0.00 along a, 0.00 along b and 7.7 along c).", "Some polarisation reaches 1 per μm at 7.74 eV, and at 8.04 eV all of them do, a spread of 0.30 eV. By axis, it is first reached at 7.96 eV along a, 8.04 eV along b and 7.74 eV along c.", "Up to 15 eV, the mean ε₂, smoothed by 0.1 eV, has peaks of 4.4 at 9.4 eV, 3.5 at 10.3 eV and 4.0 at 12.0 eV."]}, "run_times": {"this_property": ["HSE06 single point with band energies (10 atoms, 45 k-points, bands at 7 k-points): 15 s on 16 vCPUs (Intel Xeon).", "r²SCAN single point with independent-particle optics (10 atoms, 96 k-points, 86 bands, k·p interpolation between the k-points): 47 s on 4 vCPUs (Intel Xeon).", "r²SCAN single point with independent-particle optics (10 atoms, 96 k-points, 1 k-point for the optics, 37 empty bands): 21 s on 4 vCPUs (Intel Xeon).", "Together these used 8.5 vCPU-minutes."]}}